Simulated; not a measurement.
{"series": "Crystals in P6_3/mcm with 2 Si, 4+6 Zr and 6 X in the primitive cell: Hall coefficients", "what_changes": "the element X, and at times its site or the structure's type", "about": "These values are gathered from the members' own records, and the series may have further members that aren't given here. A pair of members is compared in the methods that have both. The methods disagree on it if two put it in opposite orders, each by more than any stated margin, and it's otherwise too close to tell if one is within that margin. Signs are counted likewise. A percentage is null where the mean size is within the margin. Agreement between methods doesn't show that they're right.", "quantities": [{"quantity": "the mean weak-field Hall coefficient at 295 K, for equal mean free paths, in 1e-10 m³/C", "methods_and_checks": ["Plane-wave PAW DFT, on perfect crystals at zero pressure, some of which may really be disordered, or stable only at another pressure or temperature. The main method is r²SCAN. Every method takes the main one's 0 K lattice. The transport is semiclassical, and the scattering isn't calculated: all states are assumed to have equal paths. The mean is a third of the Hall tensor's trace, and is negative for electrons. Our Hall coefficients missed their lab check, which was fixed beforehand for equal paths. In 15 nonmagnetic compounds at room temperature, two of them silicides and none an aluminide, the main method's differed from the measured ones by a median 59%, with one sign wrong, and 5 of 14 elements' signs were wrong too. For equal times the compounds' differed by 57%, with no sign wrong. With the phonons' own scattering they differed by 39%, with no sign wrong, in the 14 that gave a value. Most of the measurements are of films or were read off figures, and three doubtful ones were left out. Other studies of three of our worst misses, which we looked for only afterwards, differ from those used by up to tenfold and lie nearer to ours, so these figures may overstate our errors up to twofold."], "members": [{"member": "Zr5Sn3Si (P6_3/mcm)", "note": "In HSE06 the program warned of a possible lower state, with a gap or unpaired spins, though true metals can get that warning too. None was searched for. In r²SCAN its bands' parts of the mean Hall coefficient for equal paths nearly cancel, so unequal scattering could change even its sign. In r²SCAN its ρλ differs 2.4-fold between directions, so a polycrystal's Hall coefficient can lie far from this mean.", "r²SCAN": -1.34, "PBEsol": -1.02, "LAK": -1.6, "HSE06": -1.59, "r²SCAN with spin–orbit coupling": -1.31}, {"member": "Zr5SiSb3 (P6_3/mcm)", "note": "In HSE06 the program warned of a possible lower state, with a gap or unpaired spins, though true metals can get that warning too. None was searched for.", "r²SCAN": -15.3, "PBEsol": -13.2, "LAK": -15.3, "HSE06": -16.8, "r²SCAN with spin–orbit coupling": -15.8}, {"member": "Zr5Pb3Si (P6_3/mcm)", "note": "In HSE06 the program warned of a possible lower state, with a gap or unpaired spins, though true metals can get that warning too. None was searched for. The mean Hall coefficient's sign depends on the scattering: r²SCAN's for equal paths is the opposite of that for equal times, and so may be wrong. In r²SCAN its bands' parts of the mean Hall coefficient for equal paths nearly cancel, so unequal scattering could change even its sign. In r²SCAN and LAK the Hall tensor's terms change sharply with energy, which our row of energies may not resolve, so at 295 K it may be 10% off or more.", "r²SCAN": 1.72, "PBEsol": 2.17, "LAK": 1.66, "HSE06": 0.474, "r²SCAN with spin–orbit coupling": 1.65}], "agreement": {"margin": 0.05, "all methods": {"on_each_member's_sign": {"agree": 3, "disagree": 0}, "on_each_pair's_order": {"agree": 3, "disagree": 0}}, "PBEsol against r²SCAN": {"on_each_member's_sign": {"agree": 3, "disagree": 0}, "on_each_pair's_order": {"agree": 3, "disagree": 0}, "mean_difference": 0.957, "mean_absolute_difference_as_percent_of_the_mean_size": 15.6, "mean_absolute_difference_in_changes_between_members_as_percent_of_their_mean_size": 10.5}, "LAK against r²SCAN": {"on_each_member's_sign": {"agree": 3, "disagree": 0}, "on_each_pair's_order": {"agree": 3, "disagree": 0}, "mean_difference": -0.107, "mean_absolute_difference_as_percent_of_the_mean_size": 1.7, "mean_absolute_difference_in_changes_between_members_as_percent_of_their_mean_size": 1.5}, "HSE06 against r²SCAN": {"on_each_member's_sign": {"agree": 3, "disagree": 0}, "on_each_pair's_order": {"agree": 3, "disagree": 0}, "mean_difference": -0.999, "mean_absolute_difference_as_percent_of_the_mean_size": 16.3, "mean_absolute_difference_in_changes_between_members_as_percent_of_their_mean_size": 7.3}, "r²SCAN with spin–orbit coupling against r²SCAN": {"on_each_member's_sign": {"agree": 3, "disagree": 0}, "on_each_pair's_order": {"agree": 3, "disagree": 0}, "mean_difference": -0.18, "mean_absolute_difference_as_percent_of_the_mean_size": 3.3, "mean_absolute_difference_in_changes_between_members_as_percent_of_their_mean_size": 3.1}}}, {"quantity": "the mean weak-field Hall coefficient at 295 K, for equal relaxation times, in 1e-10 m³/C", "methods_and_checks": ["Plane-wave PAW DFT, on perfect crystals at zero pressure, some of which may really be disordered, or stable only at another pressure or temperature. The main method is r²SCAN. Every method takes the main one's 0 K lattice. The transport is semiclassical, and the scattering isn't calculated: all states are assumed to have equal times. The mean is a third of the Hall tensor's trace, and is negative for electrons. Our Hall coefficients missed their lab check, which was fixed beforehand for equal paths. In 15 nonmagnetic compounds at room temperature, two of them silicides and none an aluminide, the main method's differed from the measured ones by a median 59%, with one sign wrong, and 5 of 14 elements' signs were wrong too. For equal times the compounds' differed by 57%, with no sign wrong. With the phonons' own scattering they differed by 39%, with no sign wrong, in the 14 that gave a value. Most of the measurements are of films or were read off figures, and three doubtful ones were left out. Other studies of three of our worst misses, which we looked for only afterwards, differ from those used by up to tenfold and lie nearer to ours, so these figures may overstate our errors up to twofold."], "members": [{"member": "Zr5Sn3Si (P6_3/mcm)", "note": "In HSE06 the program warned of a possible lower state, with a gap or unpaired spins, though true metals can get that warning too. None was searched for. In r²SCAN its bands' parts of the mean Hall coefficient for equal paths nearly cancel, so unequal scattering could change even its sign. In r²SCAN its ρλ differs 2.4-fold between directions, so a polycrystal's Hall coefficient can lie far from this mean.", "r²SCAN": -2.45, "PBEsol": -2.03, "LAK": -2.82, "HSE06": -3.13, "r²SCAN with spin–orbit coupling": -2.06}, {"member": "Zr5SiSb3 (P6_3/mcm)", "note": "In HSE06 the program warned of a possible lower state, with a gap or unpaired spins, though true metals can get that warning too. None was searched for.", "r²SCAN": -24.0, "PBEsol": -20.9, "LAK": -23.7, "HSE06": -24.6, "r²SCAN with spin–orbit coupling": -23.4}, {"member": "Zr5Pb3Si (P6_3/mcm)", "note": "In HSE06 the program warned of a possible lower state, with a gap or unpaired spins, though true metals can get that warning too. None was searched for. The mean Hall coefficient's sign depends on the scattering: r²SCAN's for equal paths is the opposite of that for equal times, and so may be wrong. In r²SCAN its bands' parts of the mean Hall coefficient for equal paths nearly cancel, so unequal scattering could change even its sign. In r²SCAN and LAK the Hall tensor's terms change sharply with energy, which our row of energies may not resolve, so at 295 K it may be 10% off or more.", "r²SCAN": -0.603, "PBEsol": -0.015, "LAK": -0.708, "HSE06": -1.78, "r²SCAN with spin–orbit coupling": 0.488}], "agreement": {"margin": 0.05, "all methods": {"on_each_member's_sign": {"agree": 2, "disagree": 1}, "on_each_pair's_order": {"agree": 3, "disagree": 0}}, "PBEsol against r²SCAN": {"on_each_member's_sign": {"agree": 2, "disagree": 0, "too_close_to_tell": 1}, "on_each_pair's_order": {"agree": 3, "disagree": 0}, "mean_difference": 1.37, "mean_absolute_difference_as_percent_of_the_mean_size": 15.2, "mean_absolute_difference_in_changes_between_members_as_percent_of_their_mean_size": 11.5}, "LAK against r²SCAN": {"on_each_member's_sign": {"agree": 3, "disagree": 0}, "on_each_pair's_order": {"agree": 3, "disagree": 0}, "mean_difference": -0.0583, "mean_absolute_difference_as_percent_of_the_mean_size": 2.9, "mean_absolute_difference_in_changes_between_members_as_percent_of_their_mean_size": 2.9}, "HSE06 against r²SCAN": {"on_each_member's_sign": {"agree": 3, "disagree": 0}, "on_each_pair's_order": {"agree": 3, "disagree": 0}, "mean_difference": -0.819, "mean_absolute_difference_as_percent_of_the_mean_size": 9.1, "mean_absolute_difference_in_changes_between_members_as_percent_of_their_mean_size": 2.5}, "r²SCAN with spin–orbit coupling against r²SCAN": {"on_each_member's_sign": {"agree": 2, "disagree": 1}, "on_each_pair's_order": {"agree": 3, "disagree": 0}, "mean_difference": 0.694, "mean_absolute_difference_as_percent_of_the_mean_size": 7.7, "mean_absolute_difference_in_changes_between_members_as_percent_of_their_mean_size": 3.0}}}, {"quantity": "the transverse magnetoresistance at 295 K, in 10 T and for a path of 10 nm, in %", "methods_and_checks": ["Plane-wave PAW DFT, on perfect crystals at zero pressure, some of which may really be disordered, or stable only at another pressure or temperature. The main method is r²SCAN. Every method takes the main one's 0 K lattice. The transport is semiclassical, and the scattering isn't calculated: all states are assumed to have equal paths. It's a mean over three axes at right angles, and has no lab check."], "members": [{"member": "Zr5Sn3Si (P6_3/mcm)", "note": "In HSE06 the program warned of a possible lower state, with a gap or unpaired spins, though true metals can get that warning too. None was searched for.", "r²SCAN": 4.0, "PBEsol": 4.0, "LAK": 4.0, "HSE06": 4.0, "r²SCAN with spin–orbit coupling": 3.8}, {"member": "Zr5SiSb3 (P6_3/mcm)", "note": "In HSE06 the program warned of a possible lower state, with a gap or unpaired spins, though true metals can get that warning too. None was searched for.", "r²SCAN": 4.7, "PBEsol": 4.8, "LAK": 4.7, "HSE06": 4.8, "r²SCAN with spin–orbit coupling": 4.0}, {"member": "Zr5Pb3Si (P6_3/mcm)", "note": "In HSE06 the program warned of a possible lower state, with a gap or unpaired spins, though true metals can get that warning too. None was searched for.", "r²SCAN": 4.0, "PBEsol": 4.0, "LAK": 4.1, "HSE06": 4.0, "r²SCAN with spin–orbit coupling": 3.5}], "agreement": {"margin": 0.01, "all methods": {"on_each_member's_sign": {"agree": 3, "disagree": 0}, "on_each_pair's_order": {"agree": 2, "disagree": 1}}, "PBEsol against r²SCAN": {"on_each_member's_sign": {"agree": 3, "disagree": 0}, "on_each_pair's_order": {"agree": 2, "disagree": 0, "too_close_to_tell": 1}, "mean_difference": 0.0333, "mean_absolute_difference_as_percent_of_the_mean_size": 0.8, "mean_absolute_difference_in_changes_between_members_as_percent_of_their_mean_size": 14.3}, "LAK against r²SCAN": {"on_each_member's_sign": {"agree": 3, "disagree": 0}, "on_each_pair's_order": {"agree": 2, "disagree": 0, "too_close_to_tell": 1}, "mean_difference": 0.0333, "mean_absolute_difference_as_percent_of_the_mean_size": 0.8, "mean_absolute_difference_in_changes_between_members_as_percent_of_their_mean_size": 14.3}, "HSE06 against r²SCAN": {"on_each_member's_sign": {"agree": 3, "disagree": 0}, "on_each_pair's_order": {"agree": 2, "disagree": 0, "too_close_to_tell": 1}, "mean_difference": 0.0333, "mean_absolute_difference_as_percent_of_the_mean_size": 0.8, "mean_absolute_difference_in_changes_between_members_as_percent_of_their_mean_size": 14.3}, "r²SCAN with spin–orbit coupling against r²SCAN": {"on_each_member's_sign": {"agree": 3, "disagree": 0}, "on_each_pair's_order": {"agree": 2, "disagree": 0, "too_close_to_tell": 1}, "mean_difference": -0.467, "mean_absolute_difference_as_percent_of_the_mean_size": 11.0, "mean_absolute_difference_in_changes_between_members_as_percent_of_their_mean_size": 71.4}}}]}